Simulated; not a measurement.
{"title": "Selective deposition: binding and first reactions of MoOF₄ [tetrafluorooxomolybdenum] on a disordered RuO₂ layer on Ru(0001), with 3.8 OH per nm² (a model of ruthenium's native oxide)", "notation": "A star marks what is bound to the surface.", "series": [{"series": "Selective deposition: MoOF₄ [tetrafluorooxomolybdenum] on each surface", "what_changes": "the surface"}, {"series": "Selective deposition: each precursor on a disordered RuO₂ layer on Ru(0001), with 3.8 OH per nm² (a model of ruthenium's native oxide)", "what_changes": "the precursor"}], "method": {"slab": "The slab has 3 atomic layers of the metal, of which the lowest is held at the bulk's places, under 16 formula units of RuO₂ that a learned potential cooled from 1400 K. r²SCAN+rVV10 chose the places of three split water molecules, and then relaxed shaken forms and the potential's annealed ones, until 60 further shakes gained under 0.02 eV. For this record DFT relaxed all but the 25 held atoms of the slab's 132 (Ru₉₁H₆O₃₅), in a periodic cell of 13.49 by 13.49 Å at 120° (1.57 nm²) that is 27.5 Å high.", "dft": "Plane-wave PAW DFT, with a cutoff of 570 eV (around which the plane waves fade out), the single k-point (0.25, 0.25), Gaussian smearing of 0.2 eV and a dipole correction. Each gas is one molecule in a box, at the same cutoff. Structures were converged on r²SCAN+rVV10's own forces, to 0.03 eV/Å unless a doubt says otherwise, by our optimiser, in which a learned potential only chooses the next point. Each energy is then a single point with a search for lower electronic states, magnetic ones included. The values in optB88-vdW, rev-vdW-DF2 and RPBE are such single points on r²SCAN+rVV10's structures, and not those methods' own minima or saddles. RPBE has no dispersion term, so can put a state that dispersion binds, as it does a large adsorbed molecule, far too high.", "search_for_poses": "Poses of the whole molecule were proposed by the learned potential PET-MAD-S 1.6.0, the learned potential PET-OMat-S 1.0.0 and another learned potential, from 288 starts and by brief heating. DFT relaxed 7 of the lowest. The bound state is the lowest that stayed whole, of those and of the reactions' own starts, and a lower one may exist.", "search_for_reactions": "The sorts of reaction were chosen by rule, from the molecule's groups and the face's sites. Each was searched with the potential PET-MAD (PET-MAD-S 1.6, learned from r²SCAN without spin), with D3(BJ) added, from many docked starts at a few sites of each kind and from the lowest poses, by climbing from half-made bonds and by driving them. DFT followed the likeliest paths of the likeliest sorts, going by their tops and by how firmly their products are held. A product is its own path's, and a lower one may lie at another site. A saddle has a negative curvature in DFT, and was followed down on both sides. No barrier was searched for between the gas, the bound state and a path's own start. A lower path, or another reaction altogether, may exist.", "warnings": "The optimiser's points go through the program's interface for dynamics, which can warn of a trajectory's energy whenever the search jumps to an unrelated structure. A real change of electronic state at a given structure shows against its single point, and is then listed as a doubt.", "states": "All of these are r²SCAN+rVV10's, unless a key names another method. An atom's number is its place in the cell, and a bonded neighbour is any atom within about 1.3 times the sum of the covalent radii, which at a saddle can be a mere contact. Energies count from the surface before the step, with any arriving gas far away. An imaginary wavenumber is from DFT's curvature along a direction that the optimiser's model gave, so its size is a lower limit. Atoms' moments are Hirshfeld's. Where a molecule has no bound empty level, its LUMO is a state of its box. A d band's centre is taken from 10 eV below the Fermi level to 5 eV above. The dipole is the whole cell's, and is positive where its positive end is on top. Lists of vibrations hold the other atoms still, and so can give a smaller imaginary one. Positions are those of the molecule and the atoms that hold it, with the vacuum along +z."}, "known_errors": ["This method's transition states missed our check against measurements: r²SCAN+rVV10 put 18 of 19, mostly of small molecules on silicon and metals, lower against the gas than experiments do, and was off by 0.38 eV on average (76% of their mean size, or 3.7 decades in a rate at 250 °C), and rev-vdW-DF2 by 0.30 eV (59%). A second check judged r²SCAN+rVV10's mean errors by pass marks that we fixed beforehand. Its measurements are mostly of small molecules, and its desorptions mostly of weakly bound ones, near 200 K. The 55 free-energy barriers to desorption from metals were 22% off, mostly too high, which passes, but is no better than guessing one value for all (rev-vdW-DF2 was 30% off, mostly too low, and misses). Without Au and Ag r²SCAN+rVV10's error is 32%, which would miss. The 31 on bare oxides and graphite were 18% off, which passes (rev-vdW-DF2 was 29% off, and misses). The 20 prefactors of desorption were 1.5 decades off, mostly too high, which only just passes, but is no better than guessing one value for all. The 16 free-energy barriers to a first reaction on metals were 26% off, mostly too low, which misses (rev-vdW-DF2 was 26% off, mostly too low, and misses). The 14 free-energy barriers to a layer's decomposition on metals were 51% off, mostly too high, which misses, and is no better than guessing one value for all (rev-vdW-DF2 was 50% off, and misses). The worst was four times too high, in a perfect layer that left its fragments no free site, and 3 more layers gave no value. The 10 chances that a precursor reacts at a collision were 4.2 decades off, too high in 8, which misses, and is no better than guessing one value for all (rev-vdW-DF2 was 4.0 decades off, too high in 8, and misses). About half of those references are our estimates from the dose that saturates a face, whereas the calculation is for its best site. The 12 chances that H₂ or CH₄ reacts at a collision with a metal were 1.6 decades off, too high in 12, which passes (rev-vdW-DF2 was 1.0 decades off, too high in 10, and passes). The 43 full layers' densities were 27% off, which misses. On metals the outcome was right for 42 of 43 molecules that react on heating, and 18 of 27 that leave whole, which misses. Another 5 of its slowest cases hadn't ended. No rate was checked for a precursor of Mo, Ru or Hf, on a native oxide, or for any precursor on a layer.", "In r²SCAN+rVV10, 39 bound states moved by 0.02 eV on average (1% of the binding), and by 0.2 eV at most. The tops of 34 fastest reactions moved by 0.11 eV (11% of the barrier): four were lower by 0.1 to 0.5 eV, and three were higher, the worst by 0.8 and 1.2 eV. Once a slower reaction's top fell by 0.5 eV, which made it the fastest. Both searches share their potentials and their rules for sites, so they can miss the same path.", "Outside the rates, energies are electronic ones, extrapolated to no smearing, with no zero-point, thermal or entropy terms and no spin–orbit coupling. They hold for this slab and coverage, and the slab's size wasn't varied for this case.", "The face is one ideal slab, without steps, defects or impurities other than any that its description names, and it carries one such molecule in each cell.", "These are calculated steps on ideal slabs, and no forecast of whether or where a film grows, even where the methods agree. A rule that we built on such steps called 22 of 50 published cases of selective deposition rightly (44%), where always saying “no selectivity” gets 25."], "doubts": ["Some of these results are doubtful; see the notes after them."], "binding": {"reference": "The binding counts from another form of the surface, 0.18 eV below the prepared one in r²SCAN+rVV10, which was met in this search, so that the surface's own rearrangement isn't taken for binding. “The surface alone” below is that form, whose levels and dipole can differ from the prepared one's.", "value": {"quantity": "adsorption energy, which is negative where it binds. With its sign turned it's the barrier to desorption, if none lies in the way of adsorption", "eV": {"r²SCAN+rVV10": -2.18, "optB88-vdW": -1.96, "rev-vdW-DF2": -1.78, "RPBE": -0.28}, "agreement": "The slab's 3 methods with dispersion agree on the sign, and span 0.40 eV, or 18% of r²SCAN+rVV10's value. RPBE, without dispersion, has the same sign as r²SCAN+rVV10."}, "relaxed_poses_above_the_lowest_in_r²SCAN+rVV10_eV": "0.00, 0.53, 0.53, 0.64, 0.64, 1.03, 1.11. These are the relaxations' own energies, before any search for a lower magnetic state.", "held_by": "1 bond between its Mo and the face's O, 2 bonds between its F and the face's Ru and 1 hydrogen bond between its F and the face's H", "shortest_distances_Å": {"its Mo to the face's O": 1.89, "its F to the face's Ru": 2.07, "its F to the face's H": 1.93}, "its_most_stretched_bond": "Mo–F, by 18%", "states": {"the surface alone": {"bonded_neighbours_Å": {"Ru76": "O122 1.89, O101 1.97, O104 2.00, O95 2.09, Ru65 2.64", "O123": "Ru106 1.83, Ru100 1.96"}, "bader_charges_e": {"Ru76": 1.16, "O123": -0.8}, "moments_muB": {"cell": 0.11, "Ru76": -0.67, "O123": 0.32}, "work_function_eV": 5.55, "d_band_centres_from_the_fermi_level_eV": {"Ru76": -1.55}, "cell's_moment_by_method_muB": {"r²SCAN+rVV10": 0.1, "rev-vdW-DF2": 0.2, "optB88-vdW": 0.1, "RPBE": 0.1}, "dipole_e_Å": -0.25}, "the free molecule": {"bonded_neighbours_Å": {"Mo133": "O134 1.65, F137 1.84, F135 1.84, F136 1.84, F138 1.84", "F136": "Mo133 1.84"}, "bader_charges_e": {"Mo133": 3.0, "F136": -0.58}, "homo_lumo_gap_eV": {"r²SCAN+rVV10": 4.72}}, "the bound molecule": {"bonded_neighbours_Å": {"Ru76": "O122 1.89, O101 1.95, O104 2.03, O95 2.13, F136 2.07, Ru65 2.69", "O123": "Mo133 1.89, Ru106 2.06, Ru100 2.07", "Mo133": "O134 1.66, O123 1.89, F137 1.85, F138 1.89, F135 1.96, F136 2.18", "F136": "Ru76 2.07, Mo133 2.18"}, "bader_charges_e": {"Ru76": 1.37, "O123": -1.03, "Mo133": 2.96, "F136": -0.7, "sum over the atoms from the gas": -0.33}, "moments_muB": {"cell": -3.21, "Ru76": -0.67, "O123": 0.0, "Mo133": 0.0, "F136": -0.01}, "work_function_eV": 5.99, "dipole_e_Å": -0.63}}, "vibrations": {"method": "r²SCAN+rVV10, harmonic, with imaginary wavenumbers written as negative", "moving_atoms": "HF4MoO2", "zero_point_energy_less_the_reactants_eV": 0.01, "wavenumbers_per_cm": [3486, 1040, 917, 687, 668, 659, 594, 468, 424, 405, 368, 312, 301, 280, 251, 235, 227, 188, 159, 147, 126, 116, 72, 69]}, "positions_Å": "Ru65 1.25 10.02 10.18; Ru76 1.74 9.41 12.75; O95 2.62 10.78 11.38; Ru100 5.80 6.00 13.46; O101 1.30 7.83 13.82; O104 2.98 7.97 12.03; Ru106 2.69 6.48 13.24; Ru109 6.80 8.95 12.25; O122 0.70 10.57 13.82; O123 4.29 7.07 14.39; Mo133 4.52 8.56 15.54; O134 5.52 7.87 16.67; F135 5.99 9.15 14.38; F136 3.29 9.64 14.11; F137 2.89 8.28 16.35; F138 4.61 10.35 16.14"}, "notes_on_the_binding": ["In optB88-vdW the atoms' moments differ much from r²SCAN+rVV10's in the surface alone and the bound molecule.", "In rev-vdW-DF2 the atoms' moments differ much from r²SCAN+rVV10's in the surface alone and the bound molecule.", "In RPBE the atoms' moments differ much from r²SCAN+rVV10's in the surface alone and the bound molecule."], "reactions": [{"sort": "exchange of its F with the face's O–H", "equation": "O–H* + MoOF₄ → O–MoOF₃* + HF", "reacting_bonds": {"where_the_path's_search_began": "at an OH bonded to two Ru, with that group's own hydrogen", "bonds_to_form": ["H128–F138", "Mo133–O127"], "bonds_to_break": ["O127–H128"], "bonds_free_to_break_or_stay": ["Mo133–F138"]}, "outcome": "One saddle was found on the path. The product has a lower form, which a learned potential found and DFT relaxed, and the way to it wasn't calculated.", "reference": "Its energies count from the prepared surface, unlike the binding's. A barrier from the bound molecule, and the rates, take each state from its own form of the surface, and the plain difference of the two states' energies is 0.18 eV larger.", "values": [{"quantity": "barrier, from the bound molecule to the highest saddle", "eV": {"r²SCAN+rVV10": 1.08, "optB88-vdW": 1.06, "rev-vdW-DF2": 1.02, "RPBE": 0.53}, "agreement": "The slab's 3 methods with dispersion span 0.06 eV, or 6% of r²SCAN+rVV10's value."}, {"quantity": "energy of the highest saddle, from the reactants apart", "eV": {"r²SCAN+rVV10": -1.09, "optB88-vdW": -0.9, "rev-vdW-DF2": -0.76, "RPBE": 0.25}, "agreement": "The slab's 3 methods with dispersion agree on the sign, and span 0.33 eV, or 30% of r²SCAN+rVV10's value. RPBE, without dispersion, has the opposite sign to r²SCAN+rVV10."}, {"quantity": "reaction energy with all the products on the surface, from the reactants apart", "eV": {"r²SCAN+rVV10": -1.25, "optB88-vdW": -1.06, "rev-vdW-DF2": -0.88, "RPBE": 0.1}, "agreement": "The slab's 3 methods with dispersion agree on the sign, and span 0.37 eV, or 30% of r²SCAN+rVV10's value. RPBE, without dispersion, has the opposite sign to r²SCAN+rVV10."}, {"quantity": "reaction energy with the by-product in the gas, from the reactants apart", "eV": {"r²SCAN+rVV10": -0.78, "optB88-vdW": -0.64, "rev-vdW-DF2": -0.51, "RPBE": 0.23}, "agreement": "The slab's 3 methods with dispersion agree on the sign, and span 0.27 eV, or 35% of r²SCAN+rVV10's value. RPBE, without dispersion, has the opposite sign to r²SCAN+rVV10."}, {"quantity": "the same, with the product in its settled form", "eV": {"r²SCAN+rVV10": -1.04, "optB88-vdW": -0.91, "rev-vdW-DF2": -0.76, "RPBE": 0.03}, "agreement": "The slab's 3 methods with dispersion agree on the sign, and span 0.28 eV, or 27% of r²SCAN+rVV10's value."}, {"quantity": "desorption energy of the by-product, which includes the surface's relaxation afterwards, with no barrier searched for", "eV": {"r²SCAN+rVV10": 0.47, "optB88-vdW": 0.42, "rev-vdW-DF2": 0.37, "RPBE": 0.13}, "agreement": "The slab's 3 methods with dispersion agree on the sign, and span 0.10 eV, or 21% of r²SCAN+rVV10's value. RPBE, without dispersion, has the same sign as r²SCAN+rVV10."}], "notes": ["In optB88-vdW the atoms' moments differ much from r²SCAN+rVV10's in the surface before the step, the path's start, the saddle, the path's end, the surface after the step and the settled product.", "In rev-vdW-DF2 the atoms' moments differ much from r²SCAN+rVV10's in the surface before the step, the path's start, the saddle, the path's end, the surface after the step and the settled product.", "In RPBE the atoms' moments differ much from r²SCAN+rVV10's in the surface before the step, the path's start, the saddle, the path's end, the surface after the step and the settled product."], "states": [{"state": "the path's start", "is": "a minimum", "energy_eV": -1.81, "lengths_Å": {"H128–F138": 2.49, "Mo133–O127": 2.01, "O127–H128": 0.98, "Mo133–F138": 2.13}, "bonded_neighbours_Å": {"O127": "H128 0.98, Mo133 2.01, Ru82 2.10", "H128": "O127 0.98", "Mo133": "O134 1.66, O127 2.01, F137 1.85, F136 1.85, F135 1.95, F138 2.13", "F138": "Ru88 2.12, Mo133 2.13"}, "bader_charges_e": {"O127": -1.12, "H128": 0.63, "Mo133": 2.94, "F138": -0.72, "sum over the atoms from the gas": -0.3}, "moments_muB": {"cell": -1.33, "O127": 0.0, "H128": 0.0, "Mo133": -0.13, "F138": -0.01}, "work_function_eV": 5.97, "dipole_e_Å": -0.61, "other_bonds_since_the_reactants": "Ru85–F135 and Ru88–F138 formed, and Ru88–O127 parted"}, {"state": "the saddle", "is": "a saddle", "energy_eV": -1.09, "lengths_Å": {"H128–F138": 1.09, "Mo133–O127": 1.86, "O127–H128": 1.28, "Mo133–F138": 2.78}, "angles_deg": {"O127–H128–F138": 155, "Mo133–F138–H128": 54, "H128–O127–Mo133": 93, "F138–Mo133–O127": 56}, "imaginary_wavenumber_per_cm": 178, "bonded_neighbours_Å": {"O127": "Mo133 1.86, Ru82 2.11", "H128": "F138 1.09", "Mo133": "O134 1.65, O127 1.86, F137 1.85, F136 1.85, F135 1.96", "F138": "H128 1.09, Ru88 2.27"}, "bader_charges_e": {"O127": -1.04, "H128": 0.69, "Mo133": 2.89, "F138": -0.74}, "moments_muB": {"cell": -1.56, "O127": -0.01, "H128": 0.0, "Mo133": 0.01, "F138": -0.01}, "work_function_eV": 5.93, "dipole_e_Å": -0.58, "other_bonds_since_the_reactants": "Ru85–F135 and Ru88–F138 formed, and Ru88–O127 parted"}, {"state": "the path's end", "is": "a minimum", "energy_eV": -1.25, "lengths_Å": {"H128–F138": 0.96, "Mo133–O127": 1.78, "O127–H128": 2.45, "Mo133–F138": 2.59}, "bonded_neighbours_Å": {"O127": "Mo133 1.78, Ru82 2.01", "H128": "F138 0.96", "Mo133": "O134 1.66, O127 1.78, F137 1.85, F136 1.87, F135 2.04", "F138": "H128 0.96"}, "bader_charges_e": {"O127": -0.94, "H128": 0.74, "Mo133": 2.88, "F138": -0.77}, "moments_muB": {"cell": -1.79, "O127": -0.01, "H128": 0.0, "Mo133": 0.0, "F138": 0.0}, "work_function_eV": 6.05, "dipole_e_Å": -0.68, "other_bonds_since_the_reactants": "Ru85–F135 formed, and Ru55–O92 and Ru88–O127 parted"}, {"state": "the surface after the step", "is": "a minimum", "lengths_Å": {"Mo133–O127": 1.74}, "bonded_neighbours_Å": {"O127": "Mo133 1.74, Ru82 2.04", "Mo133": "O134 1.67, O127 1.74, F137 1.85, F135 1.97, F136 1.97"}, "bader_charges_e": {"O127": -0.9, "Mo133": 2.83}, "moments_muB": {"cell": -1.34, "O127": -0.01, "Mo133": 0.0}, "work_function_eV": 5.89, "cell's_moment_by_method_muB": {"r²SCAN+rVV10": 1.3, "rev-vdW-DF2": 0.0, "optB88-vdW": 0.3, "RPBE": 0.5}, "dipole_e_Å": -0.54, "other_bonds_since_the_reactants": "Ru85–F135 and Ru88–F136 formed, and Ru55–O92 and Ru88–O127 parted"}, {"state": "the leaving gas", "is": "a molecule of HF", "lengths_Å": {"H128–F138": 0.92}, "bonded_neighbours_Å": {"H128": "F138 0.92", "F138": "H128 0.92"}, "bader_charges_e": {"H128": 0.72, "F138": -0.72}, "homo_lumo_gap_eV": {"r²SCAN+rVV10": 9.74}}, {"state": "the settled product", "bonded_neighbours_Å": {"O127": "Mo133 1.75, Ru82 2.03", "Mo133": "O134 1.67, O127 1.75, F137 1.85, F136 1.88, F135 2.06"}, "bader_charges_e": {"O127": -0.93, "Mo133": 2.87}, "moments_muB": {"cell": -0.71, "O127": 0.0, "Mo133": 0.0}, "work_function_eV": 5.93, "dipole_e_Å": -0.58}], "vibrations_at_its_top": {"method": "r²SCAN+rVV10, harmonic, with imaginary wavenumbers written as negative", "moving_atoms": "HF4MoO2", "zero_point_energy_less_the_reactants_eV": -0.09, "wavenumbers_per_cm": [1515, 1301, 1064, 985, 697, 687, 657, 492, 427, 371, 316, 295, 287, 253, 222, 189, 153, 133, 123, 98, 66, 41, 23, -159]}, "positions_Å": {"the saddle": "Ru82 -0.54 10.49 12.85; Ru85 -2.90 8.25 12.67; Ru88 -4.05 11.50 12.19; O127 -1.62 11.17 14.53; H128 -2.66 11.91 14.32; Mo133 -2.43 10.26 15.93; O134 -1.44 9.03 16.42; F135 -3.52 9.35 14.57; F136 -4.05 10.15 16.83; F137 -2.02 11.61 17.11; F138 -3.72 12.15 14.35", "the surface after the step": "Ru82 -0.46 10.50 12.85; Ru85 -2.87 8.30 12.70; Ru88 -4.05 11.47 12.20; O127 -1.28 11.26 14.55; Mo133 -2.78 11.28 15.45; O134 -2.60 10.51 16.91; F135 -3.48 9.69 14.53; F136 -4.36 11.97 14.51; F137 -2.74 13.03 16.05"}}, {"sort": "scission of its Mo–F bond", "equation": "MoOF₄ → MoOF₃* + F*", "reacting_bonds": {"where_the_path's_search_began": "with the molecule's Mo brought to an O atom bonded to two Ru, and its F to a Ru atom bonded to four O and one Ru", "bonds_to_break": ["Mo133–F138"], "pairs_that_the_search_drew_together": ["Mo133–O116", "F138–Ru85"]}, "outcome": "One saddle was found on the path.", "doubts": ["Some of these results are doubtful; see the notes after them."], "reference": "Its energies count from the prepared surface, unlike the binding's. A barrier from the bound molecule, and the rates, take each state from its own form of the surface, and the plain difference of the two states' energies is 0.18 eV larger.", "values": [{"quantity": "barrier, from the bound molecule to the highest saddle", "eV": {"r²SCAN+rVV10": 1.04, "optB88-vdW": 1.07, "rev-vdW-DF2": 1.07, "RPBE": 0.9}, "agreement": "The slab's 3 methods with dispersion span 0.03 eV, or 3% of r²SCAN+rVV10's value."}, {"quantity": "energy of the highest saddle, from the reactants apart", "eV": {"r²SCAN+rVV10": -1.13, "optB88-vdW": -0.89, "rev-vdW-DF2": -0.71, "RPBE": 0.62}, "agreement": "The slab's 3 methods with dispersion agree on the sign, and span 0.42 eV, or 37% of r²SCAN+rVV10's value. RPBE, without dispersion, has the opposite sign to r²SCAN+rVV10."}, {"quantity": "reaction energy with all the products on the surface, from the reactants apart", "eV": {"r²SCAN+rVV10": -1.24, "optB88-vdW": -0.99, "rev-vdW-DF2": -0.82, "RPBE": 0.52}, "agreement": "The slab's 3 methods with dispersion agree on the sign, and span 0.42 eV, or 34% of r²SCAN+rVV10's value. RPBE, without dispersion, has the opposite sign to r²SCAN+rVV10."}], "notes": ["In optB88-vdW the atoms' moments differ much from r²SCAN+rVV10's in the surface before the step, the path's start, the saddle and the path's end.", "In rev-vdW-DF2 the atoms' moments differ much from r²SCAN+rVV10's in the surface before the step, the path's start, the saddle and the path's end.", "In RPBE the atoms' moments differ much from r²SCAN+rVV10's in the surface before the step, the path's start, the saddle and the path's end."], "states": [{"state": "the saddle", "is": "a saddle", "energy_eV": -1.13, "lengths_Å": {"Mo133–F138": 2.84, "Mo133–O116": 1.86, "F138–Ru85": 1.97}, "imaginary_wavenumber_per_cm": 60, "bonded_neighbours_Å": {"Ru85": "O99 1.94, O102 1.96, O92 2.06, O84 2.18, F138 1.97, Ru54 2.70", "O116": "Mo133 1.86, Ru103 2.00, Ru100 2.05", "Mo133": "O134 1.65, O116 1.86, F136 1.84, F137 1.87, F135 1.98", "F138": "Ru85 1.97"}, "bader_charges_e": {"Ru85": 1.34, "O116": -0.99, "Mo133": 2.86, "F138": -0.64, "sum over the atoms from the gas": -0.33}, "moments_muB": {"cell": 0.32, "Ru85": 0.65, "O116": -0.01, "Mo133": 0.03, "F138": 0.04}, "work_function_eV": 5.93, "dipole_e_Å": -0.58, "other_bonds_since_the_reactants": "Ru109–F135 formed"}, {"state": "the path's end", "is": "a minimum", "energy_eV": -1.24, "lengths_Å": {"Mo133–F138": 3.48, "Mo133–O116": 1.86, "F138–Ru85": 1.93}, "bonded_neighbours_Å": {"Ru85": "F138 1.93, O99 1.94, O102 1.96, O92 2.06, O84 2.19, Ru54 2.68", "O116": "Mo133 1.86, Ru103 2.03, Ru100 2.05", "Mo133": "O134 1.65, O116 1.86, F136 1.85, F137 1.87, F135 1.95", "F138": "Ru85 1.93"}, "bader_charges_e": {"Ru85": 1.36, "O116": -0.99, "Mo133": 2.86, "F138": -0.6, "sum over the atoms from the gas": -0.29}, "moments_muB": {"cell": 0.11, "Ru85": 0.59, "O116": -0.01, "Mo133": 0.03, "F138": 0.05}, "work_function_eV": 5.98, "dipole_e_Å": -0.62, "other_bonds_since_the_reactants": "Ru109–F135 formed"}], "notes_on_the_results": {"doubts": ["The single point of the saddle has a force of 0.12 eV/Å, where the run that made its structure had 0.03."]}}], "other_sorts_that_were_searched": [{"sort": "addition of the face's O–H to its oxo ligand", "equation": "O–H* + MoOF₄ → O–MoF₄(OH)*", "outcome": "The potential ranked it behind those above, so DFT didn't follow it."}, {"sort": "scission of its Mo–O bond", "equation": "MoOF₄ → MoF₄* + O*", "outcome": "The potential ranked it behind those above, so DFT didn't follow it."}], "rates": {"about": "Rates are by transition-state theory, from each named method's energies on r²SCAN+rVV10's structures, with a value for each temperature. The spread is the range of the methods' logarithms. rev-vdW-DF2 and optB88-vdW are close kin, so their agreement shows little. Gases are ideal, with their translation, rigid rotation, symmetry number and spin. Calculated vibrations are r²SCAN+rVV10's harmonic ones, of the whole molecule and of the surface's light atoms that it engages. A small imaginary one counts as real, and any under 50 cm⁻¹ is raised to that. Estimated vibrations come from a rule of ours, which turns a gas's rigid motions into soft vibrations and is fitted to calculated ones, so their prefactors are only typical ones. On 919 calculated states, most of them outside that fit, it misses the free energy's thermal part by 12% on average (about 13-fold in a rate at 280 °C), and by far more with bulky ligands, so it's shifted to match a like calculated state where there is one. Every site is taken to cover 0.2 nm², to match the calculated one, to ignore its neighbours and to trap each molecule that strikes it while it's empty. Desorption follows from that by detailed balance. “At once” marks a constant over kT/h, about 10¹³ s⁻¹, where this theory fails and no spread is given. A reaction's rate is how fast an unreacted site is converted for good, if that were its only reaction. A product can fall back until its by-product leaves, or until a further step uses it up, which is assumed to take a second. Only the time that a site spends unreacted is counted, so a rate can exceed that step's. The rate includes the wait for a molecule, so it can't exceed the collisions, and methods that all reach that limit may still differ on the barrier. Tunnelling, other conformers and a weakly bound molecule's free gliding are left out, so the spread isn't the whole error. These are single steps on an ideal face, and not rates of growth.", "celsius": [150, 250, 350, 450], "gas_pressure_Pa": 10, "log10_collisions_with_a_site_per_second": [4.3, 4.2, 4.2, 4.2], "the_whole_molecule": {"vibrations": "calculated", "entropy_of_adsorption_J_per_mol_K_at_250_C_and_1_bar": -187, "desorption": {"log10_prefactor_per_second_at_250_C": 17.8, "arrhenius_activation_energy_eV_at_250_C": {"r²SCAN+rVV10": 2.08, "rev-vdW-DF2": 1.68, "optB88-vdW": 1.87}, "log10_rate_constant_per_second": {"r²SCAN+rVV10": [-7.1, -2.3, 0.9, 3.2], "rev-vdW-DF2": [-2.3, 1.5, 4.1, 6.0], "optB88-vdW": [-4.5, -0.2, 2.6, 4.7], "spread": [4.8, 3.8, 3.2, 2.8]}}, "log10_share_of_sites_taken_if_it_did_not_react": {"r²SCAN+rVV10": [0.0, 0.0, 0.0, 0.0], "rev-vdW-DF2": [0.0, 0.0, -0.3, -1.8], "optB88-vdW": [0.0, 0.0, 0.0, -0.7], "spread": [0.0, 0.0, 0.3, 1.8]}}, "reactions": [{"equation": "O–H* + MoOF₄ → O–MoOF₃* + HF", "vibrations": "calculated", "over_its_transition_state_from_the_bound_molecule": {"log10_prefactor_per_second_at_250_C": 13.4, "arrhenius_activation_energy_eV_at_250_C": {"r²SCAN+rVV10": 0.99, "rev-vdW-DF2": 0.93, "optB88-vdW": 0.97}, "log10_rate_constant_per_second": {"r²SCAN+rVV10": [1.6, 3.9, 5.4, 6.5], "rev-vdW-DF2": [2.4, 4.5, 5.9, 7.0], "optB88-vdW": [1.9, 4.1, 5.6, 6.7], "spread": [0.8, 0.6, 0.5, 0.5]}}, "log10_reverse_rate_constant_per_second": {"r²SCAN+rVV10": [11.2, 11.4, 11.6, 11.6], "rev-vdW-DF2": [11.6, 11.8, 11.8, 11.9], "optB88-vdW": [11.2, 11.4, 11.5, 11.6], "spread": [0.4, 0.4, 0.3, 0.3]}, "desorption_of_its_by_product": {"log10_prefactor_per_second_at_250_C": 15.5, "arrhenius_activation_energy_eV_at_250_C": {"r²SCAN+rVV10": 0.4, "rev-vdW-DF2": 0.3, "optB88-vdW": 0.35}, "log10_rate_constant_per_second": {"r²SCAN+rVV10": [10.8, 11.7, 12.3, 12.7], "rev-vdW-DF2": [12.0, 12.7, 13.1, "at once"], "optB88-vdW": [11.3, 12.2, 12.7, 13.0], "spread": [1.2, 1.0, 0.8, null]}}, "log10_chance_that_a_colliding_molecule_reacts_before_it_leaves": {"r²SCAN+rVV10": [0.0, 0.0, 0.0, 0.0], "rev-vdW-DF2": [0.0, 0.0, 0.0, 0.0], "optB88-vdW": [0.0, 0.0, 0.0, 0.0], "spread": [0.0, 0.0, 0.0, 0.0]}, "log10_rate_per_site_per_second_if_it_were_the_only_reaction": {"r²SCAN+rVV10": [1.0, 3.6, 4.2, 4.2], "rev-vdW-DF2": [2.2, 4.0, 4.2, 4.1], "optB88-vdW": [1.7, 3.8, 4.2, 4.1], "spread": [1.2, 0.4, 0.0, 0.1]}}, {"equation": "MoOF₄ → MoOF₃* + F*", "note": "By r²SCAN+rVV10 at 150 °C its product mostly falls back, so its rate rests on the assumed further step, and would be higher if that is quicker.", "vibrations": "calculated and estimated", "over_its_transition_state_from_the_bound_molecule": {"log10_prefactor_per_second_at_250_C": 13.4, "log10_rate_constant_per_second": {"r²SCAN+rVV10": [1.4, 3.7, 5.3, 6.4], "rev-vdW-DF2": [1.2, 3.5, 5.1, 6.3], "optB88-vdW": [1.1, 3.4, 5.0, 6.2], "spread": [0.3, 0.3, 0.3, 0.2]}}, "log10_rate_per_site_per_second_if_it_were_the_only_reaction": {"r²SCAN+rVV10": [-9.9, -7.9, -6.6, -5.7], "rev-vdW-DF2": [-10.1, -8.1, -7.1, -7.6], "optB88-vdW": [-10.3, -8.3, -6.9, -6.6], "spread": [0.4, 0.4, 0.5, 1.9]}}]}, "notes_on_the_results": {"doubts": ["This is one patch of 1.6 nm², whose sites differ from each other and from other patches', and it has many forms of much the same energy. Its thickness and oxygen content were set, and not calculated. In r²SCAN+rVV10 some of its Ru have weak moments, which weren't checked against a measurement.", "With the bound molecule taken off, the surface relaxed to a form 0.18 eV below the prepared one, and its binding counts from that.", "The single point of the bound molecule has a force of 0.14 eV/Å, where the run that made its structure had 0.02."]}, "run_times": ["placing of the adsorbate's starts, by geometry alone: 4 s on 4 vCPUs (Intel Xeon).", "relaxations with a learned potential, and not DFT, 2 runs (138 atoms): 1 to 37 s each on one shared H100.", "anneals by molecular dynamics, and relaxations with a learned potential, and not DFT, 3 runs (136 to 138 atoms): 38 to 60 s each on one shared H100.", "search for poses with the learned potential PET-MAD-S 1.6.0 and D3 (138 atoms): 1,435 s on 16 vCPUs (AMD EPYC).", "search for poses with the learned potential PET-OMat-S 1.0.0 and D3 (138 atoms): 799 s on 16 vCPUs (AMD EPYC).", "r²SCAN+rVV10 relaxation, with the learned potential PET-MAD choosing the steps (132 atoms): 52 s on one H200.", "r²SCAN+rVV10 single point, with a search for lower electronic states, 15 runs (132 to 138 atoms): 1,106 to 7,287 s each on 16 vCPUs (AMD EPYC, Intel Xeon).", "r²SCAN+rVV10 relaxation of a molecule in the DFT code, with the learned potential PET-MAD choosing the steps, 2 runs (2 to 6 atoms): 30 to 34 s each on 8 vCPUs (AMD EPYC, Intel Xeon).", "r²SCAN+rVV10 single point of a molecule in the DFT code, with a search for lower electronic states, 2 runs (2 to 6 atoms): 24 to 47 s each on 8 vCPUs (AMD EPYC, Intel Xeon).", "a run of the DFT code that needed more memory, 25 runs (132 to 138 atoms): 1,256 to 8,038 s each on 16 vCPUs (AMD EPYC, Intel Xeon).", "r²SCAN+rVV10 relaxation, with the learned potential PET-MAD choosing the steps, 8 runs (132 to 138 atoms): 868 to 2,739 s each on 32 vCPUs (AMD EPYC, Intel Xeon).", "r²SCAN+rVV10 relaxation, with the learned potential PET-MAD choosing the steps, 5 runs (138 atoms): 77 to 144 s each on one H100.", "search for the step's paths with the learned potential PET-MAD and D3(BJ), 4 runs (138 atoms): 4,058 to 5,783 s each on 32 vCPUs (AMD EPYC, Intel Xeon).", "r²SCAN+rVV10 search for saddles and their ends in the DFT code, with the learned potential PET-MAD choosing the steps, 2 runs (138 atoms): 8,236 to 14,400 s each on 32 vCPUs (AMD EPYC).", "r²SCAN+rVV10 search for saddles and their ends in the DFT code, with the learned potential PET-MAD choosing the steps, 4 runs (138 atoms): 422 to 707 s each on one H100.", "rev-vdW-DF2 single point of a molecule in the DFT code, with a search for lower electronic states, 2 runs (2 to 6 atoms): 20 to 29 s each on 8 vCPUs (AMD EPYC, Intel Xeon).", "optB88-vdW single point of a molecule in the DFT code, with a search for lower electronic states, 2 runs (2 to 6 atoms): 23 to 25 s each on 8 vCPUs (AMD EPYC, Intel Xeon).", "RPBE single point of a molecule in the DFT code, with a search for lower electronic states, 2 runs (2 to 6 atoms): 11 to 22 s each on 8 vCPUs (Intel Xeon).", "rev-vdW-DF2 single point, with a search for lower electronic states, 4 runs (132 to 138 atoms): 658 to 2,318 s each on 16 vCPUs (AMD EPYC, Intel Xeon).", "optB88-vdW single point, with a search for lower electronic states, 4 runs (132 to 138 atoms): 708 to 1,091 s each on 16 vCPUs (AMD EPYC, Intel Xeon).", "RPBE single point, with a search for lower electronic states, 4 runs (132 to 138 atoms): 641 to 2,402 s each on 16 vCPUs (AMD EPYC, Intel Xeon).", "rev-vdW-DF2 single points on 3 structures in the DFT code, with a search for lower electronic states (138 atoms): 1,246 s on 16 vCPUs (AMD EPYC).", "optB88-vdW single points on 3 structures in the DFT code, with a search for lower electronic states (138 atoms): 3,999 s on 16 vCPUs (Intel Xeon).", "RPBE single points on 3 structures in the DFT code, with a search for lower electronic states (138 atoms): 3,828 s on 16 vCPUs (Intel Xeon).", "rev-vdW-DF2 single points on 4 structures in the DFT code, with a search for lower electronic states (138 atoms): 8,582 s on 16 vCPUs (Intel Xeon).", "optB88-vdW single points on 4 structures in the DFT code, with a search for lower electronic states (138 atoms): 4,460 s on 16 vCPUs (Intel Xeon).", "RPBE single points on 4 structures in the DFT code, with a search for lower electronic states (138 atoms): 3,622 s on 16 vCPUs (AMD EPYC).", "r²SCAN+rVV10 force constants by finite differences in the DFT code, 12 runs (132 to 138 atoms): 1,246 to 6,282 s each on 32 vCPUs (AMD EPYC, Intel Xeon).", "r²SCAN+rVV10 force constants by finite differences in the DFT code, 2 runs (2 to 6 atoms): 106 to 301 s each on 8 vCPUs (Intel Xeon)."]}